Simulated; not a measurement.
{"series": "Core levels after adsorption of AsH3 on the bare (110) faces of zinc-blende semiconductors", "what_changes": "the compound", "about": "These values are gathered from the members' own records, and the series may have further members that aren't given here. A pair of members is compared in the methods that have both. The methods disagree on it if two put it in opposite orders, each by more than any stated margin, and it's otherwise too close to tell if one is within that margin. Signs are counted likewise. A percentage is null where the mean size is within the margin. Agreement between methods doesn't show that they're right.", "quantities": [{"quantity": "As 3d5/2 binding energy from the clean face's vacuum level, in eV", "methods_and_checks": ["Plane-wave PAW DFT in VASP 6.6.1, as the difference of total energies with and without a core hole, corrected on a surface for the hole's periodic images. Each functional takes the same structure, which r²SCAN+rVV10 in our DFT code relaxed, mostly from a learned potential's proposal. Each element's binding energies are tied to one measured line, so the functionals' agreement on their size shows little, and it's their changes between members that test them. The runs have a frozen core, and on our test molecules r²SCAN's 2p shifts of Al, Si, P and S were on average 6 to 7% larger than all-electron PySCF's, by up to 0.6 eV, and some metals' were off by as large a share or more. A small shift whose initial- and final-state parts nearly cancel can be off by a larger one. A member with unlike atoms of an element gives the sort that its note names. Unless the quantity names an element, that atom can be of another element from one member to the next, as the one that binds comes first. Outside metals each face has its own zero, its vacuum level, so a change of binding energy between faces includes that of their potentials, and spectra wouldn't show it as it stands. Members can differ in their site and coverage, and their own records have the known errors."], "members": [{"member": "bare GaAs(110)", "note": "3d5/2 of As in AsH3, bonded to 3 H, and to Ga of the surface; its sort is unchecked against measurements", "r²SCAN": 48.15, "HSE06": 48.17, "PBEsol": 47.98}, {"member": "bare InP(110)", "note": "3d5/2 of As in AsH3, bonded to 3 H, and to In of the surface; its sort is unchecked against measurements", "r²SCAN": 48.17, "HSE06": 48.19, "PBEsol": 48.01}, {"member": "bare In₀.₅Ga₀.₅As(110)", "note": "3d5/2 of As in AsH3, bonded to 3 H, and to Ga of the surface; its sort is unchecked against measurements", "r²SCAN": 48.0, "HSE06": 48.03, "PBEsol": 47.82}], "agreement": {"margin": 0.1, "all methods": {"on_each_member's_sign": {"agree": 3, "disagree": 0}, "on_each_pair's_order": {"agree": 2, "disagree": 0, "too_close_to_tell": 1}}, "HSE06 against r²SCAN": {"on_each_member's_sign": {"agree": 3, "disagree": 0}, "on_each_pair's_order": {"agree": 2, "disagree": 0, "too_close_to_tell": 1}, "mean_difference": 0.0233, "mean_absolute_difference_as_percent_of_the_mean_size": 0.0, "mean_absolute_difference_in_changes_between_members_as_percent_of_their_mean_size": 5.9}, "PBEsol against r²SCAN": {"on_each_member's_sign": {"agree": 3, "disagree": 0}, "on_each_pair's_order": {"agree": 2, "disagree": 0, "too_close_to_tell": 1}, "mean_difference": -0.17, "mean_absolute_difference_as_percent_of_the_mean_size": 0.4, "mean_absolute_difference_in_changes_between_members_as_percent_of_their_mean_size": 11.8}}}, {"quantity": "shift from free AsH3's As bonded to 3 H, in eV", "methods_and_checks": ["Plane-wave PAW DFT in VASP 6.6.1, as the difference of total energies with and without a core hole, corrected on a surface for the hole's periodic images. Each functional takes the same structure, which r²SCAN+rVV10 in our DFT code relaxed, mostly from a learned potential's proposal. Each element's binding energies are tied to one measured line, so the functionals' agreement on their size shows little, and it's their changes between members that test them. The runs have a frozen core, and on our test molecules r²SCAN's 2p shifts of Al, Si, P and S were on average 6 to 7% larger than all-electron PySCF's, by up to 0.6 eV, and some metals' were off by as large a share or more. A small shift whose initial- and final-state parts nearly cancel can be off by a larger one. A member with unlike atoms of an element gives the sort that its note names. Unless the quantity names an element, that atom can be of another element from one member to the next, as the one that binds comes first. Outside metals each face has its own zero, its vacuum level, so a change of binding energy between faces includes that of their potentials, and spectra wouldn't show it as it stands. Members can differ in their site and coverage, and their own records have the known errors."], "members": [{"member": "bare GaAs(110)", "note": "3d5/2 of As in AsH3, bonded to 3 H, and to Ga of the surface; counted from free AsH3's As bonded to 3 H; its sort is unchecked against measurements", "r²SCAN": -0.79, "HSE06": -0.78, "PBEsol": -0.93}, {"member": "bare InP(110)", "note": "3d5/2 of As in AsH3, bonded to 3 H, and to In of the surface; counted from free AsH3's As bonded to 3 H; its sort is unchecked against measurements", "r²SCAN": -0.77, "HSE06": -0.76, "PBEsol": -0.89}, {"member": "bare In₀.₅Ga₀.₅As(110)", "note": "3d5/2 of As in AsH3, bonded to 3 H, and to Ga of the surface; counted from free AsH3's As bonded to 3 H; its sort is unchecked against measurements", "r²SCAN": -0.94, "HSE06": -0.92, "PBEsol": -1.08}], "agreement": {"margin": 0.1, "all methods": {"on_each_member's_sign": {"agree": 3, "disagree": 0}, "on_each_pair's_order": {"agree": 2, "disagree": 0, "too_close_to_tell": 1}}, "HSE06 against r²SCAN": {"on_each_member's_sign": {"agree": 3, "disagree": 0}, "on_each_pair's_order": {"agree": 2, "disagree": 0, "too_close_to_tell": 1}, "mean_difference": 0.0133, "mean_absolute_difference_as_percent_of_the_mean_size": 1.6, "mean_absolute_difference_in_changes_between_members_as_percent_of_their_mean_size": 5.9}, "PBEsol against r²SCAN": {"on_each_member's_sign": {"agree": 3, "disagree": 0}, "on_each_pair's_order": {"agree": 2, "disagree": 0, "too_close_to_tell": 1}, "mean_difference": -0.133, "mean_absolute_difference_as_percent_of_the_mean_size": 16.0, "mean_absolute_difference_in_changes_between_members_as_percent_of_their_mean_size": 11.8}}}, {"quantity": "shift from the substrate's own line, of a surface atom that the species has changed, in eV", "methods_and_checks": ["Plane-wave PAW DFT in VASP 6.6.1, as the difference of total energies with and without a core hole, corrected on a surface for the hole's periodic images. Each functional takes the same structure, which r²SCAN+rVV10 in our DFT code relaxed, mostly from a learned potential's proposal. Each element's binding energies are tied to one measured line, so the functionals' agreement on their size shows little, and it's their changes between members that test them. The runs have a frozen core, and on our test molecules r²SCAN's 2p shifts of Al, Si, P and S were on average 6 to 7% larger than all-electron PySCF's, by up to 0.6 eV, and some metals' were off by as large a share or more. A small shift whose initial- and final-state parts nearly cancel can be off by a larger one. A member with unlike atoms of an element gives the sort that its note names. Unless the quantity names an element, that atom can be of another element from one member to the next, as the one that binds comes first. Outside metals each face has its own zero, its vacuum level, so a change of binding energy between faces includes that of their potentials, and spectra wouldn't show it as it stands. Members can differ in their site and coverage, and their own records have the known errors."], "members": [{"member": "bare GaAs(110)", "note": "2p3/2 of surface Ga bonded to 3 As, and to As of the species; its sort is unchecked against measurements", "r²SCAN": 0.17, "HSE06": 0.17, "PBEsol": 0.17}, {"member": "bare InP(110)", "note": "3d5/2 of surface In bonded to 3 P, and to As of the species; its sort is unchecked against measurements", "r²SCAN": 0.15, "HSE06": 0.15, "PBEsol": 0.15}, {"member": "bare In₀.₅Ga₀.₅As(110)", "note": "2p3/2 of surface Ga bonded to 3 As, and to As of the species; its sort is unchecked against measurements", "r²SCAN": 0.11, "HSE06": 0.12, "PBEsol": 0.12}], "agreement": {"margin": 0.1, "all methods": {"on_each_member's_sign": {"agree": 3, "disagree": 0}, "on_each_pair's_order": {"agree": 0, "disagree": 0, "too_close_to_tell": 3}}, "HSE06 against r²SCAN": {"on_each_member's_sign": {"agree": 3, "disagree": 0}, "on_each_pair's_order": {"agree": 0, "disagree": 0, "too_close_to_tell": 3}, "mean_difference": 0.00333, "mean_absolute_difference_as_percent_of_the_mean_size": 2.3, "mean_absolute_difference_in_changes_between_members_as_percent_of_their_mean_size": null}, "PBEsol against r²SCAN": {"on_each_member's_sign": {"agree": 3, "disagree": 0}, "on_each_pair's_order": {"agree": 0, "disagree": 0, "too_close_to_tell": 3}, "mean_difference": 0.00333, "mean_absolute_difference_as_percent_of_the_mean_size": 2.3, "mean_absolute_difference_in_changes_between_members_as_percent_of_their_mean_size": null}}}]}